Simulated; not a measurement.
{"formula": "C12H34Cl2N2O2", "space_group": "P-1", "property": "relaxed structure and formation energy", "method": {"name": "r²SCAN+rVV10", "program": "dft", "known_error": "On molecular and organic crystals with hydrogen in our tests, none with a Hubbard U, it put 14 formation energies 0.1 eV per atom below their measured enthalpies, and made volumes 5% too small, on average. Its competing phases and elements may have used any of our builds. Put on one zero, their energies agreed within 0.13 meV per atom in nine of ten, but about one magnetic run in fifty ended in another state."}, "notes": ["The hull is built from a list of measured and predicted phases of these elements, in the same method. Most of those were relaxed by a learned potential and then loosely by DFT, which in a few left the potential's cell as it was.", "The formation energy leaves out zero-point energy, which matters with so much hydrogen.", "The cohesive energy is relative to free atoms, and not to free molecules.", "An organic compound can lie far above the hull and still keep, since its bonds change only over high barriers.", "The groups are judged by their atoms' distances, and leave out bonds to metals.", "A label such as C1 counts that element's sites, in the structure's order.", "The formation energy is relative to graphite, H₂ molecules, O₂ molecules, N₂ molecules and Cl₂ molecules.", "Our list of phases has no other structure of this formula, so none was compared.", "In a crystal of molecules, the gap in r²SCAN+rVV10 was typically 35 to 45% narrower than by G₀W₀ in our tests."], "values": {"formation_energy_eV_per_atom": -0.329, "energy_above_hull_meV_per_atom": 93, "cohesive_energy_eV_per_atom": 3.98, "band_gap_eV": 6.08, "gap_is_direct": false, "least_direct_gap_eV": 6.15, "density_g_per_cm3": 1.21, "volume_Å3_per_atom": 8.17, "magnetic_order": "none", "covalent_groups_of_non_metals_per_formula_unit": {"C12H30N2": 1, "H2O": 2}, "dimensions_of_bonding": 0, "is_polar": false, "nearest_neighbours_Å": {"H–O": 0.98, "C–H": 1.09, "C–N": 1.49, "H–Cl": 2.14}, "neighbours": {"C1 and C2": "2 H at 1.09 to 1.10 Å (106 to 107° apart) and 2 C at 1.51 to 1.53 Å (C–C–C 109 to 112°)", "C3, C5 and C6": "3 H at 1.09 Å and 1 N at 1.49 to 1.50 Å", "C4": "2 H at 1.09 Å (109° apart), 1 N at 1.51 Å and 1 C at 1.51 Å (N–C–C 115°)", "H1, H4, H5, H6, H7, H8, H9, H10, H11, H12, H13, H14, H15, H16 and H17": "1 C at 1.09 to 1.10 Å", "H2 and H3": "1 O at 0.98 Å, facing 1 Cl at 2.14 to 2.17 Å (O–H···Cl 173 to 178°)", "O": "2 H at 0.98 Å (104° apart)", "N": "4 C (2 at 1.49, 1 at 1.50 and 1 at 1.51 Å)", "Cl": "2 H at 2.14 and 2.17 Å (80° apart)"}, "lowest_mixture_of_other_formulas": [{"formula": "CH4", "space_group": "I-43m", "share_of_atoms": 0.529, "formation_energy_eV_per_atom": -0.258, "structure_is_from": "the Materials Project"}, {"formula": "NH4Cl", "space_group": "P-43m", "share_of_atoms": 0.231, "formation_energy_eV_per_atom": -0.706, "structure_is_from": "the Materials Project"}, {"formula": "C", "share_of_atoms": 0.125}, {"formula": "H2O", "space_group": "R-3", "share_of_atoms": 0.115, "formation_energy_eV_per_atom": -1.067, "structure_is_from": "the Materials Project"}], "energy_above_that_mixture_meV_per_atom": 93}, "structure": {"cell": {"a": 7.274, "b": 8.013, "c": 8.255, "alpha": 94.21, "beta": 115.19, "gamma": 98.99}, "sites": [["C", "2i", 0.0926, 0.4968, 0.0884], ["C", "2i", 0.1931, 0.3462, 0.075], ["C", "2i", 0.3295, 0.7616, 0.5503], ["C", "2i", 0.3731, 0.3489, 0.2572], ["C", "2i", 0.3697, 0.7118, 0.8489], ["C", "2i", 0.3969, 0.0507, 0.182], ["H", "2i", 0.043, 0.4893, 0.1964], ["H", "2i", 0.0659, 0.1087, 0.3772], ["H", "2i", 0.087, 0.0637, 0.7137], ["H", "2i", 0.0785, 0.2263, 0.0354], ["H", "2i", 0.2086, 0.6166, 0.1285], ["H", "2i", 0.2437, 0.3563, 0.9682], ["H", "2i", 0.2273, 0.8488, 0.546], ["H", "2i", 0.2402, 0.6309, 0.5004], ["H", "2i", 0.257, 0.7922, 0.8324], ["H", "2i", 0.2976, 0.0423, 0.0378], ["H", "2i", 0.2994, 0.0179, 0.25], ["H", "2i", 0.2922, 0.5784, 0.7938], ["H", "2i", 0.3177, 0.312, 0.356], ["H", "2i", 0.414, 0.7971, 0.4719], ["H", "2i", 0.4733, 0.4763, 0.308], ["H", "2i", 0.4802, 0.7238, 0.9909], ["H", "2i", 0.5081, 0.9675, 0.2063], ["O", "2i", 0.0164, 0.9634, 0.7411], ["N", "2i", 0.4843, 0.7696, 0.7426], ["Cl", "2i", 0.2581, 0.2616, 0.6415]], "relaxed_in": "r²SCAN+rVV10", "before_relaxation": {"source": "a measured one from the Crystallography Open Database", "space_group": "P-1", "cell": {"a": 7.462, "b": 8.106, "c": 8.402, "alpha": 94.01, "beta": 116, "gamma": 99.11}, "sites": [["C", "2i", 0.0917, 0.4968, 0.088], ["C", "2i", 0.1911, 0.3486, 0.0749], ["C", "2i", 0.3318, 0.7519, 0.5515], ["C", "2i", 0.371, 0.3529, 0.256], ["C", "2i", 0.3857, 0.7163, 0.8533], ["C", "2i", 0.3914, 0.0543, 0.1919], ["H", "2i", 0.0477, 0.4884, 0.1836], ["H", "2i", 0.051, 0.0989, 0.3638], ["H", "2i", 0.086, 0.0436, 0.718], ["H", "2i", 0.0908, 0.2432, 0.039], ["H", "2i", 0.1941, 0.6039, 0.1241], ["H", "2i", 0.2342, 0.3585, 0.9786], ["H", "2i", 0.2446, 0.8297, 0.5467], ["H", "2i", 0.2551, 0.6378, 0.5154], ["H", "2i", 0.29, 0.7874, 0.8352], ["H", "2i", 0.3019, 0.043, 0.0647], ["H", "2i", 0.3156, 0.0304, 0.2558], ["H", "2i", 0.3163, 0.598, 0.8103], ["H", "2i", 0.3255, 0.3221, 0.3421], ["H", "2i", 0.3977, 0.7814, 0.481], ["H", "2i", 0.4576, 0.4608, 0.2948], ["H", "2i", 0.4859, 0.7336, 0.9748], ["H", "2i", 0.4887, 0.9847, 0.2121], ["O", "2i", 0.0266, 0.9623, 0.7412], ["N", "2i", 0.491, 0.7665, 0.742], ["Cl", "2i", 0.2638, 0.2599, 0.6412]]}}, "measured": ["Measured at 103 K: a = 7.462 Å, b = 8.106 Å, c = 8.402 Å, α = 94.01°, β = 116.00° and γ = 99.11° (Meazza et al., CrystEngComm, 2011; COD 7206178). The relaxed volume is 4.6% smaller. In the measured cell, the relaxed fractional coordinates put every atom but H within 0.12 Å of its measured place, and every H within 0.25 Å. A measured place of H is often rough, above all where it was found with X-rays, which hardly see H and put it too near the atom that it is bonded to."], "notes_on_the_results": {"notes": ["DFT reaches this structure both by itself and after a learned potential has taken the relaxation's first steps. No distortion of lower symmetry was looked for, except any that an order of spins or orbitals brings, so the crystal may be unstable against one.", "The strongest bonds, judged by their lengths, form separate C₁₂H₃₀N₂ and H₂O groups and single Cl atoms, and the shortest contact between those is H–Cl at 2.14 Å. Between atoms other than H it is O–Cl at 3.11 Å.", "No moments survive from a start with parallel spins.", "The band gap is indirect, from the zone-boundary point k = (0, 0.5, −0.5) to Γ. The least direct gap lies at Γ. Here k is in the reciprocal axes of the conventional cell."]}, "run_times": {"relaxation_and_ground_state": ["The learned potential PET-MAD, first guess at the structure, which DFT may not use (52 atoms): 23 s on 4 vCPUs (Intel Xeon).", "r²SCAN+rVV10 single point, 2 runs (52 atoms, 3×3×3 k-mesh, spin-polarised): 11 to 16 s each on 16 vCPUs (AMD EPYC).", "r²SCAN+rVV10 relaxation, 4 runs (52 atoms): from 13 s (18 k-points, 8 steps) to 24 s (3×3×3 k-mesh, 12 steps) on 16 vCPUs (AMD EPYC), summing to 70 s.", "r²SCAN+rVV10 single point with band energies, 2 runs (52 atoms, 24 k-points): 12 s (bands at 116 k-points) and 12 s (bands at 37 k-points) on 16 vCPUs (AMD EPYC).", "Together these used 34 vCPU-minutes."]}}